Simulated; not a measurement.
{"formula": "C26H20O4", "space_group": "P-1", "property": "Bader charges", "method": {"name": "r²SCAN+rVV10, with Bader's analysis of the density", "program": "our DFT code", "known_error": "In our tests on over 100 crystals, our DFT code's and VASP's mean charges of an element differed by 0.01 e in the median, and by about 0.3 e at most, in perchlorates, where our DFT code's match a calculation with all the electrons."}, "notes": ["Sites are numbered by element in the order of the structure's list, and are given only where an element's atoms differ by 0.05 e or more.", "A Bader charge is not an oxidation state: in a salt it's usually smaller, and in an alloy it also counts how the atoms share the space.", "Our own script averages the atoms' charges, and gives any maximum of the density on a bond between two like atoms of a non-metal or metalloid to those atoms.", "The remaining notes are on the crystal's structure and ground state.", "In a crystal of molecules, the gap in r²SCAN+rVV10 was typically 35 to 45% narrower than by G₀W₀ in our tests."], "structure": {"cell": {"a": 6.024, "b": 8.175, "c": 9.657, "alpha": 85.99, "beta": 88.34, "gamma": 80.67}, "sites": [["C", "2i", 0.0473, 0.2275, 0.029], ["C", "2i", 0.0643, 0.695, 0.2078], ["C", "2i", 0.0625, 0.4334, 0.5311], ["C", "2i", 0.1044, 0.7692, 0.0772], ["C", "2i", 0.1304, 0.3744, 0.7703], ["C", "2i", 0.2386, 0.3014, 1.0058], ["C", "2i", 0.2616, 0.21, 0.414], ["C", "2i", 0.2629, 0.0494, 0.3753], ["C", "2i", 0.2811, 0.3756, 0.8762], ["C", "2i", 0.3707, 0.9459, 0.7319], ["C", "2i", 0.3749, 0.7857, 0.6915], ["C", "2i", 0.441, 0.2939, 0.3817], ["C", "2i", 0.4479, 0.9724, 0.3025], ["H", "2i", 0.0189, 0.1666, 0.1295], ["H", "2i", 0.121, -0.0134, 0.4029], ["H", "2i", 0.1802, 0.6935, 0.2919], ["H", "2i", 0.2537, 0.8267, 0.0592], ["H", "2i", 0.2276, 1.0081, 0.7889], ["H", "2i", 0.2347, 0.7204, 0.7155], ["H", "2i", 0.3559, 0.3001, 0.0891], ["H", "2i", 0.4296, 0.4334, 0.8556], ["H", "2i", 0.4394, 0.4189, 0.4128], ["H", "2i", 0.4523, 0.8466, 0.2728], ["O", "2i", 0.0696, 0.2793, 0.4856], ["O", "2i", 0.1882, 0.4476, 0.643]], "relaxed_in": "r²SCAN+rVV10", "starting_structure": "a measured one from the Crystallography Open Database"}, "values": {"mean_charges_e": {"C": 0.14, "H": 0.06, "O": -1.19}, "charges_of_unlike_sites_e": {"C1": -0.02, "C2": -0.02, "C3": 1.18, "C4": -0.03, "C5": 0.41, "C6": -0.03, "C7": 0.41, "C8": 0.0, "C9": -0.01, "C10": -0.04, "C11": -0.03, "C12": -0.02, "C13": -0.03}, "mean_basin_volumes_Å3": {"C": 10.8, "H": 6.5, "O": 13.4}}, "ground_state": {"method": "r²SCAN+rVV10", "program": "our DFT code", "energy_above_hull_meV_per_atom": 245, "magnetic_order": "none"}, "run_times": {"this_property": ["Our DFT code, r²SCAN+rVV10 single point with Bader charges (50 atoms, 84 k-points): 32 s on 16 vCPUs (AMD EPYC)."]}}